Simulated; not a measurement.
{"formula": "Rb2HgF4", "space_group": "I4/mmm", "property": "infrared spectrum", "method": {"name": "r²SCAN, from the harmonic vibrations at Γ and the Born charges", "program": "dft", "known_error": "In our tests of r²SCAN on 200 measured infrared and Raman lines of 41 crystals, half of the frequencies were within 1.6% and nine in ten within 7%, soft ones worst, but no intensity was compared with a measurement."}, "notes": ["By symmetry, the optical modes are 2A1g + 2Eg, seen in Raman spectra alone; 3A2u + 4Eu, seen in infrared spectra alone; and B2u, seen in neither.", "Only a few kinds of bond are examined in naming a mode's motion, so it may also stretch others.", "The lines are at their harmonic, transverse frequencies, and a negative one is imaginary. Stability away from Γ wasn't calculated. Intensities are areas, averaged over directions and for a mole of the formula as it's written. A relative one has the largest as 100, and is null where symmetry forbids the line. Brackets give the direction of the field that is absorbed. Only the main shares of the kinetic energy are given.", "The values leave out spin–orbit coupling.", "The remaining notes are on the crystal's structure and ground state.", "A real form can lie above another if it is made at high pressure or temperature. DFT can also misrank two forms, as r²SCAN puts rutile above anatase, and hcp Co above bcc.", "The gap of a halide in r²SCAN is typically 25 to 35% too narrow, by our tests.", "With spin–orbit coupling a gap in r²SCAN is usually too narrow, so it needn't be nearer the real one than the gap without."], "caution": "Some of these results are doubtful; see the notes after them.", "values": {"infrared_active_lines": 7, "strongest_line_cm-1": 379, "its_intensity_km_per_mol": 404, "total_intensity_km_per_mol": 1225, "highest_polar_longitudinal_frequency_cm-1": 424, "lines": [{"frequency_cm-1": -15, "symmetry": "Eu (⊥ c)", "relative_intensity": 35, "raman_active": false, "kinetic_energy": "F 61%, Rb 32%"}, {"frequency_cm-1": 32, "symmetry": "Eg", "relative_intensity": null, "raman_active": true, "kinetic_energy": "Rb 71%, F 29%"}, {"frequency_cm-1": 78, "symmetry": "Eg", "relative_intensity": null, "raman_active": true, "kinetic_energy": "F 71%, Rb 29%"}, {"frequency_cm-1": 81, "symmetry": "Eu (⊥ c)", "relative_intensity": 3, "raman_active": false, "kinetic_energy": "Hg 38%, F 36%, Rb 26%"}, {"frequency_cm-1": 97, "symmetry": "B2u", "relative_intensity": null, "raman_active": false, "kinetic_energy": "F 100%", "motion": "stretches Rb–F"}, {"frequency_cm-1": 102, "symmetry": "Eu (⊥ c)", "relative_intensity": 65, "raman_active": false, "kinetic_energy": "F 91%", "motion": "stretches Rb–F"}, {"frequency_cm-1": 102, "symmetry": "A2u (∥ c)", "relative_intensity": 8, "raman_active": false, "kinetic_energy": "Rb 61%, Hg 34%"}, {"frequency_cm-1": 114, "symmetry": "A1g", "relative_intensity": null, "raman_active": true, "kinetic_energy": "Rb 100%"}, {"frequency_cm-1": 148, "symmetry": "A2u (∥ c)", "relative_intensity": 22, "raman_active": false, "kinetic_energy": "F 87%", "motion": "stretches Rb–F"}, {"frequency_cm-1": 335, "symmetry": "A1g", "relative_intensity": null, "raman_active": true, "kinetic_energy": "F 100%", "motion": "stretches Rb–F"}, {"frequency_cm-1": 339, "symmetry": "A2u (∥ c)", "relative_intensity": 69, "raman_active": false, "kinetic_energy": "F 91%", "motion": "stretches Rb–F"}, {"frequency_cm-1": 379, "symmetry": "Eu (⊥ c)", "relative_intensity": 100, "raman_active": false, "kinetic_energy": "F 94%"}]}, "structure": {"cell": {"a": 4.582, "c": 13.748}, "sites": [["Rb", "4e", 0, 0, 0.3594], ["Hg", "2a", 0, 0, 0], ["F", "4c", 0, 0.5, 0], ["F", "4e", 0, 0, 0.1631]], "relaxed_in": "r²SCAN", "starting_structure": "a calculated one from the Materials Project"}, "ground_state": {"method": "r²SCAN", "program": "dft", "energy_above_hull_meV_per_atom": 6, "magnetic_order": "none"}, "notes_on_the_results": {"notes": ["The Born charges, as means over directions and each element's atoms, are 1.22 for Rb, 2.42 for Hg and −1.21 for F. A line's dipole needn't follow from the mean Born charges, since their principal values run from −2.04 to −0.78 for F.", "The lowest vibration at Γ, at 15i cm⁻¹, is too near zero to tell whether the crystal would distort.", "The remaining notes are on the crystal's structure and ground state.", "The crystal lies 6 meV per atom above another structure of this formula, one from our own calculations in space group Cmce."]}, "run_times": {"this_property": ["r²SCAN DFPT Γ-point phonons, permittivity and Born charges with their ground state (7 atoms, 75 k-points, further k-points of its own for the field's response): 26 s on 4 vCPUs (AMD EPYC)."]}}